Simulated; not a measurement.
{"formula": "InSn2GeTe4", "space_group": "P2/m", "property": "electric field gradients and quadrupole couplings", "method": {"name": "r²SCAN+rVV10", "program": "dft", "known_error": "In our tests on 74 crystals, 83 quadrupole couplings of various elements lay typically 10% from the measured ones, and within 25% four times in five, though small ones can be far off."}, "notes": ["The gradients are for atoms at rest. Vzz is the tensor's principal value of largest size. A coupling is the size of eQVzz/h, for the isotope's tabulated quadrupole moment Q (Stone, IAEA, INDC(NDS)-0833, 2021). A site's number counts its element's sites in the structure's order.", "Spin–orbit coupling is left out, which can move the gradients at and beside In, Sn and Te. In our tests it moved some heavy elements' by next to nothing, and Bi's in Bi₂Se₃ by over half."], "caution": "Some of these results are doubtful; see the notes after them.", "structure": {"cell": {"a": 7.591, "b": 4.363, "c": 7.594, "beta": 109.3}, "sites": [["In", "1a", 0, 0, 0], ["Sn", "1e", 0.5, 0.5, 0], ["Sn", "1g", 0.5, 0, 0.5], ["Ge", "1f", 0, 0.5, 0.5], ["Te", "2m", 0.2385, 0, 0.74], ["Te", "2n", 0.2428, 0.5, 0.2533]], "relaxed_in": "r²SCAN+rVV10", "starting_structure": "a calculated one from the Alexandria database"}, "values": {"sites": {"In": {"Vzz_1e21_V_per_m2": 0.68, "asymmetry": 0.73, "Vzz_axis": "at 46° to its shortest bond (to Te)", "isotope": "115In", "quadrupole_coupling_size_MHz": 12.7, "highest_NQR_line_MHz": 2.01}, "Sn1": {"Vzz_1e21_V_per_m2": null}, "Sn2": {"Vzz_1e21_V_per_m2": null}, "Ge": {"Vzz_1e21_V_per_m2": 0.29, "asymmetry": 0.77, "isotope": "73Ge", "quadrupole_coupling_size_MHz": 1.37, "highest_NQR_line_MHz": 0.217}, "Te1": {"Vzz_1e21_V_per_m2": -3.38, "asymmetry": 0.31}, "Te2": {"Vzz_1e21_V_per_m2": 2.64, "asymmetry": 0.72}}}, "ground_state": {"method": "r²SCAN+rVV10", "program": "dft", "energy_above_hull_meV_per_atom": 60, "magnetic_order": "none"}, "notes_on_the_results": {"notes": ["In 10²¹ V/m², Vzz comes out as −0.36 (asymmetry 0.01) at Sn1 and −0.45 (asymmetry 0.05) at Sn2. That isn't given as a value, since it changes much with the k-points.", "At In, a coarser mesh of k-points changes the gradient by 9%.", "By Löwdin's projections, In's p orbital along the axis of Vzz holds 0.53 electrons, and the two across it 0.53 each on average. These counts move charge from anions to cations, so they compare only between sites with like neighbours, and to about 0.03 electron. In our tests an imbalance of under 0.2 electron followed the gradient poorly.", "At Ge, Te1 and Te2, a coarser mesh of k-points may change the gradient by up to a quarter, or by 0.04 × 10²¹ V/m² where it is small."]}, "run_times": {"this_property": ["r²SCAN+rVV10 single point with electric field gradients, 2 runs (8 atoms): 21 s (864 k-points) and 44 s (1,760 k-points) on 16 vCPUs (AMD EPYC).", "r²SCAN+rVV10 single point (8 atoms, 384 k-points): 9 s on 16 vCPUs (AMD EPYC).", "Together these used 20 vCPU-minutes."]}}